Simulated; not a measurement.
{"material": "KNbO₃/K₀.₅Ag₀.₅NbO₃ on KNbO₃(001)", "family": "junctions of perovskite oxides", "design": {"substrate": "KNbO3", "face": "001", "first": "KNbO3", "second": "K0.5Ag0.5NbO3"}, "junction": "KNbO₃/K₀.₅Ag₀.₅NbO₃ on KNbO₃(001)", "structure": "perovskite", "substrate": "KNbO₃", "face": "(001)", "method": {"program": "dft", "version": "0.2.0 for most permittivities and relaxations of superlattices", "settings": "PAW at 520 eV. Each layer is relaxed in r²SCAN as a strained bulk crystal. Its band edges are those of a dielectric-dependent hybrid, which is PBE0 with its share of exact exchange set once to the inverse of the layer's electronic permittivity in r²SCAN. r²SCAN adds the shifts from a finer k-mesh and from spin–orbit coupling. The potentials at the atoms of an r²SCAN superlattice line up the two layers, whose middles are held while the interfaces relax, and the barriers are the mean of its two interfaces'."}, "check_against_measurements": {"summary": "The barrier for holes was compared with five measured junctions (Schafranek et al., 2011; Treske et al., 2015; Baniecki et al., 2017; Kim et al., 2019; Hoffmann et al., 2026), which are too few for a verdict. Two of the five are photoemission values that their authors think 0.3 and 0.4 eV too small, and two more junctions were left out since laboratories disagree. Its mean error was 0.58 eV in a value, more than the measured values' mean size of 0.34 eV, and 0.43 eV in a change between two junctions, which beats predicting no change (0.73 eV) only through one of the five. Two barriers calculated as 1.1 eV were measured as 0.16 and 0.30 eV, and one calculated as −0.54 eV as 0.15 eV. HSE06, which hadn't been chosen beforehand, did better on the same five, with 0.37 eV in a value and 0.16 eV in a change. The barrier for electrons did worse than predicting no change, with a mean error of 1.2 eV on six junctions, whose values were derived from valence offsets and gaps, or from tunnelling fits that their authors call underestimates (Kim et al., 2017 and 2019; Cho et al., 2021). Alloys and the gaps are unchecked.", "properties": {"barrier for holes": {"bar": "missed, with too few cases, an error in a change of 0.43 eV, against a bar of 0.35 and 0.73 for predicting no change, and an error in a value of 0.58 eV, against a bar of 0.17", "least_change_taken_as_resolved": "0.75 eV"}}, "failed": {"barrier for electrons": "an error in a change of 0.83 eV, against a bar of 0.13 and 0.27 for predicting no change"}}, "warnings": "An alloy is one small ordered cell, the interfaces are undoped, and the atoms don't vibrate. Whether a layer could be grown, or would relax its strain, separate or take another structure, is untested. Each bulk layer keeps a centre of inversion, so a ferroelectric is calculated unpolarised. The superlattice's free planes can polarise. In five junctions with a titanate, barring their moves in the plane changed the r²SCAN line-up by up to 0.05 eV. Relaxed in the DFT code's r²SCAN, eleven alloys' lattice constants lay from 0.1% below to 0.8% above the interpolated ones, so an alloy's strains can be out by that much. Two B cations in equal amounts are in rock-salt order, whose gap may be far from a random alloy's. The layers share an AO plane at one interface and a BO₂ plane at the other, and the barriers are the mean of the two. Those planes leave no charge even where the cations' valences differ, so any electron gas is left out.", "definitions": "The barrier for electrons is the second layer's conduction edge less the first's, and that for holes is the first's valence edge less the second's. Of the four methods, the last is the result, and the only one that the check against measurements speaks of. The substrate only sets the lattice in the plane. Strain is positive under tension, against a lattice that in an alloy is interpolated linearly between calculated ones.", "barriers_from_the_first_layer_into_the_second_eV": {"r²SCAN": {"electrons": 0.083, "holes": -0.178}, "HSE06": {"electrons": 0.09, "holes": -0.181}, "dielectric-dependent hybrid": {"electrons": 0.059, "holes": -0.251}, "that hybrid with spin–orbit coupling": {"electrons": 0.081, "holes": -0.259}}, "calculated_alignment": "between straddling and staggered, as one barrier is under 0.1 eV", "layers": [{"material": "KNbO₃", "is_an_ordered_model_of_an_alloy": false, "strains_along_the_cell_vectors_in_the_plane_percent": [0.0, 0.0], "principal_strains_in_the_plane_percent": [0.0, 0.0], "strain_along_the_growth_percent": 0.0, "mean_bonds_A": {"Nb–O": 1.998}, "mean_B_O_B_angles_degrees": {"in the plane": 180.0, "across the plane": 180.0}, "electronic_permittivity_r2scan": 5.73, "share_of_exact_exchange": 0.174, "orbitals_of_the_edges_r2scan": {"valence": {"O 2p": 1.0}, "conduction": {"Nb 4d": 1.0}}, "gap_eV": {"r²SCAN": 1.947, "HSE06": 2.828, "dielectric-dependent hybrid": 2.934, "that hybrid with spin–orbit coupling": 2.889}, "structure_before_relaxing_A": {"symbols": ["O", "O", "O", "O", "O", "O", "O", "O", "O", "O", "O", "O", "Nb", "Nb", "Nb", "Nb", "K", "K", "K", "K"], "cell": [[5.652, 0.0, 0.0], [0.0, 5.652, 0.0], [0.0, 0.0, 7.992]], "positions": [[1.2717, 1.5543, -0.199828], [4.0977, 1.2717, 0.199828], [1.5543, 4.3803, -0.199828], [4.3803, 4.0977, 0.199828], [0.28256, 0.0, 1.998], [2.54344, 2.826, 1.998], [1.2717, 1.5543, 4.195828], [4.0977, 1.2717, 3.796172], [1.5543, 4.3803, 4.195828], [4.3803, 4.0977, 3.796172], [-0.28256, 0.0, 5.994], [3.10856, 2.826, 5.994], [0.0, 0.0, 0.0], [2.826, 2.826, 0.0], [0.0, 0.0, 3.996], [2.826, 2.826, 3.996], [2.826, 0.0, 1.998], [0.0, 2.826, 1.998], [2.826, 0.0, 5.994], [0.0, 2.826, 5.994]]}, "structure_after_relaxing_A": {"symbols": ["O", "O", "O", "O", "O", "O", "O", "O", "O", "O", "O", "O", "Nb", "Nb", "Nb", "Nb", "K", "K", "K", "K"], "cell": [[5.652, 0.0, 0.0], [0.0, 5.652, 0.0], [0.0, 0.0, 7.992261]], "positions": [[1.413109, 1.412932, 7.992041], [4.239109, 1.413068, 0.00022], [1.412891, 4.238932, 7.992041], [4.238891, 4.239068, 0.00022], [-0.000508, -0.000347, 1.998065], [2.826508, 2.825653, 1.998065], [1.413109, 1.412932, 3.99635], [4.239109, 1.413068, 3.99591], [1.412891, 4.238932, 3.99635], [4.238891, 4.239068, 3.99591], [5.652508, 0.000347, 5.994196], [2.825492, 2.826347, 5.994196], [0.0, -0.0, 0.0], [2.826, 2.826, 0.0], [0.0, -0.0, 3.99613], [2.826, 2.826, 3.99613], [2.825328, -0.000307, 1.998065], [0.000672, 2.825693, 1.998065], [2.826672, 0.000307, 5.994196], [-0.000672, 2.826307, 5.994196]]}}, {"material": "K₀.₅Ag₀.₅NbO₃", "is_an_ordered_model_of_an_alloy": true, "strains_along_the_cell_vectors_in_the_plane_percent": [0.87, 0.87], "principal_strains_in_the_plane_percent": [0.87, 0.87], "strain_along_the_growth_percent": 0.21, "mean_bonds_A": {"Nb–O": 1.994}, "mean_B_O_B_angles_degrees": {"in the plane": 179.9, "across the plane": 179.9}, "electronic_permittivity_r2scan": 6.23, "share_of_exact_exchange": 0.161, "orbitals_of_the_edges_r2scan": {"valence": {"O 2p": 0.842, "Ag 4d": 0.157}, "conduction": {"Nb 4d": 1.0}}, "gap_eV": {"r²SCAN": 1.853, "HSE06": 2.738, "dielectric-dependent hybrid": 2.741, "that hybrid with spin–orbit coupling": 2.712}, "structure_before_relaxing_A": {"symbols": ["O", "O", "O", "O", "O", "O", "O", "O", "O", "O", "O", "O", "Nb", "Nb", "Nb", "Nb", "K", "Ag", "K", "Ag"], "cell": [[5.652, 0.0, 0.0], [0.0, 5.652, 0.0], [0.0, 0.0, 7.88271]], "positions": [[1.2717, 1.5543, -0.197064], [4.0977, 1.2717, 0.197064], [1.5543, 4.3803, -0.197064], [4.3803, 4.0977, 0.197064], [0.282606, 0.0, 1.970677], [2.543394, 2.826, 1.970677], [1.2717, 1.5543, 4.138419], [4.0977, 1.2717, 3.744291], [1.5543, 4.3803, 4.138419], [4.3803, 4.0977, 3.744291], [-0.282606, 0.0, 5.912032], [3.108606, 2.826, 5.912032], [0.0, 0.0, 0.0], [2.826, 2.826, 0.0], [0.0, 0.0, 3.941355], [2.826, 2.826, 3.941355], [2.826, 0.0, 1.970677], [0.0, 2.826, 1.970677], [2.826, 0.0, 5.912032], [0.0, 2.826, 5.912032]]}, "structure_after_relaxing_A": {"symbols": ["O", "O", "O", "O", "O", "O", "O", "O", "O", "O", "O", "O", "Nb", "Nb", "Nb", "Nb", "K", "Ag", "K", "Ag"], "cell": [[5.652, 0.0, 0.0], [0.0, 5.652, 0.0], [0.0, 0.0, 7.94062]], "positions": [[1.413291, 1.412703, 7.938977], [4.240453, 1.414443, 9.9e-05], [1.411547, 4.237557, 7.940521], [4.238709, 4.239297, 0.001643], [0.000797, 0.001142, 1.985155], [2.824466, 2.825104, 1.985155], [1.413291, 1.412703, 3.971953], [4.240453, 1.414443, 3.970211], [1.411547, 4.237557, 3.970409], [4.238709, 4.239297, 3.968667], [5.651203, -0.001142, 5.955465], [2.827534, 2.826896, 5.955465], [0.0, -0.0, -0.0], [2.826, 2.826, -0.0], [0.0, -0.0, 3.97031], [2.826, 2.826, 3.97031], [2.8258, 5.9e-05, 1.985155], [-7.6e-05, 2.825878, 1.985155], [2.8262, -5.9e-05, 5.955465], [7.6e-05, 2.826122, 5.955465]]}}], "superlattice": {"thicknesses_A": {"K₀.₅Ag₀.₅NbO₃": 21.8, "KNbO₃": 26.0}, "atoms_held": [1, 3, 6, 8, 11, 14, 17, 20, 23, 26, 29, 31, 34, 36, 39, 42, 45, 48, 51, 53, 56, 59, 63, 66, 70, 73, 76, 79, 82, 85, 89, 92, 95, 98, 102, 105, 108, 111, 115, 118], "structure_before_relaxing_A": {"symbols": ["O", "O", "O", "O", "O", "O", "O", "O", "O", "O", "O", "O", "O", "O", "O", "O", "O", "O", "O", "O", "O", "O", "O", "O", "O", "O", "O", "O", "O", "O", "O", "O", "O", "Nb", "Nb", "Nb", "Nb", "Nb", "Nb", "Nb", "Nb", "Nb", "Nb", "Nb", "K", "K", "K", "Ag", "Ag", "Ag", "K", "K", "Ag", "Ag", "Ag", "O", "O", "O", "O", "O", "O", "O", "O", "O", "O", "O", "O", "O", "O", "O", "O", "O", "O", "O", "O", "O", "O", "O", "O", "O", "O", "O", "O", "O", "O", "O", "O", "O", "O", "O", "O", "O", "O", "O", "Nb", "Nb", "Nb", "Nb", "Nb", "Nb", "Nb", "Nb", "Nb", "Nb", "Nb", "Nb", "Nb", "K", "K", "K", "K", "K", "K", "K", "K", "K", "K", "K", "K", "K"], "cell": [[5.652, 0.0, 0.0], [0.0, 5.652, 0.0], [0.0, 0.0, 47.811553]], "positions": [[1.413291, 1.412703, 47.80991], [1.413291, 1.412703, 7.938977], [1.413291, 1.412703, 15.879597], [4.240453, 1.414443, 7.940719], [4.240453, 1.414443, 15.881339], [1.411547, 4.237557, 47.811454], [1.411547, 4.237557, 7.940521], [1.411547, 4.237557, 15.881141], [4.238709, 4.239297, 7.942263], [4.238709, 4.239297, 15.882883], [0.000797, 0.001142, 1.985155], [0.000797, 0.001142, 9.925775], [0.000797, 0.001142, 17.866395], [2.824466, 2.825104, 1.985155], [2.824466, 2.825104, 9.925775], [2.824466, 2.825104, 17.866395], [1.413291, 1.412703, 3.971953], [1.413291, 1.412703, 11.912573], [1.413291, 1.412703, 19.853193], [4.240453, 1.414443, 3.970211], [4.240453, 1.414443, 11.910831], [4.240453, 1.414443, 19.851451], [1.411547, 4.237557, 3.970409], [1.411547, 4.237557, 11.911029], [1.411547, 4.237557, 19.851649], [4.238709, 4.239297, 3.968667], [4.238709, 4.239297, 11.909287], [4.238709, 4.239297, 19.849907], [5.651203, 5.650858, 5.955465], [5.651203, 5.650858, 13.896085], [2.827534, 2.826896, 5.955465], [2.827534, 2.826896, 13.896085], [2.827534, 2.826896, 21.836705], [-0.0, -0.0, -0.0], [-0.0, -0.0, 7.94062], [-0.0, -0.0, 15.88124], [2.826, 2.826, 7.94062], [2.826, 2.826, 15.88124], [-0.0, -0.0, 3.97031], [-0.0, -0.0, 11.91093], [-0.0, -0.0, 19.85155], [2.826, 2.826, 3.97031], [2.826, 2.826, 11.91093], [2.826, 2.826, 19.85155], [2.8258, 5.9e-05, 1.985155], [2.8258, 5.9e-05, 9.925775], [2.8258, 5.9e-05, 17.866395], [5.651924, 2.825878, 1.985155], [5.651924, 2.825878, 9.925775], [5.651924, 2.825878, 17.866395], [2.8262, 5.651941, 5.955465], [2.8262, 5.651941, 13.896085], [7.6e-05, 2.826122, 5.955465], [7.6e-05, 2.826122, 13.896085], [7.6e-05, 2.826122, 21.836705], [1.413109, 1.412932, 23.83455], [1.413109, 1.412932, 31.826811], [1.413109, 1.412932, 39.819072], [4.239109, 1.413068, 23.83499], [4.239109, 1.413068, 31.827251], [4.239109, 1.413068, 39.819512], [4.239109, 1.413068, 0.00022], [1.412891, 4.238932, 23.83455], [1.412891, 4.238932, 31.826811], [1.412891, 4.238932, 39.819072], [4.238891, 4.239068, 23.83499], [4.238891, 4.239068, 31.827251], [4.238891, 4.239068, 39.819512], [4.238891, 4.239068, 0.00022], [5.651492, 5.651653, 25.832835], [5.651492, 5.651653, 33.825096], [5.651492, 5.651653, 41.817357], [2.826508, 2.825653, 25.832835], [2.826508, 2.825653, 33.825096], [2.826508, 2.825653, 41.817357], [1.413109, 1.412932, 27.83112], [1.413109, 1.412932, 35.823381], [1.413109, 1.412932, 43.815642], [4.239109, 1.413068, 27.83068], [4.239109, 1.413068, 35.822941], [4.239109, 1.413068, 43.815202], [1.412891, 4.238932, 27.83112], [1.412891, 4.238932, 35.823381], [1.412891, 4.238932, 43.815642], [4.238891, 4.239068, 27.83068], [4.238891, 4.239068, 35.822941], [4.238891, 4.239068, 43.815202], [0.000508, 0.000347, 21.836705], [0.000508, 0.000347, 29.828966], [0.000508, 0.000347, 37.821227], [0.000508, 0.000347, 45.813488], [2.825492, 2.826347, 29.828966], [2.825492, 2.826347, 37.821227], [2.825492, 2.826347, 45.813488], [-0.0, -0.0, 23.83477], [-0.0, -0.0, 31.827031], [-0.0, -0.0, 39.819292], [2.826, 2.826, 23.83477], [2.826, 2.826, 31.827031], [2.826, 2.826, 39.819292], [2.826, 2.826, 0.0], [-0.0, -0.0, 27.8309], [-0.0, -0.0, 35.823161], [-0.0, -0.0, 43.815422], [2.826, 2.826, 27.8309], [2.826, 2.826, 35.823161], [2.826, 2.826, 43.815422], [2.825328, 5.651693, 25.832835], [2.825328, 5.651693, 33.825096], [2.825328, 5.651693, 41.817357], [0.000672, 2.825693, 25.832835], [0.000672, 2.825693, 33.825096], [0.000672, 2.825693, 41.817357], [2.826672, 0.000307, 21.836705], [2.826672, 0.000307, 29.828966], [2.826672, 0.000307, 37.821227], [2.826672, 0.000307, 45.813488], [5.651328, 2.826307, 29.828966], [5.651328, 2.826307, 37.821227], [5.651328, 2.826307, 45.813488]]}, "structure_after_relaxing_A": {"symbols": ["O", "O", "O", "O", "O", "O", "O", "O", "O", "O", "O", "O", "O", "O", "O", "O", "O", "O", "O", "O", "O", "O", "O", "O", "O", "O", "O", "O", "O", "O", "O", "O", "O", "Nb", "Nb", "Nb", "Nb", "Nb", "Nb", "Nb", "Nb", "Nb", "Nb", "Nb", "K", "K", "K", "Ag", "Ag", "Ag", "K", "K", "Ag", "Ag", "Ag", "O", "O", "O", "O", "O", "O", "O", "O", "O", "O", "O", "O", "O", "O", "O", "O", "O", "O", "O", "O", "O", "O", "O", "O", "O", "O", "O", "O", "O", "O", "O", "O", "O", "O", "O", "O", "O", "O", "O", "Nb", "Nb", "Nb", "Nb", "Nb", "Nb", "Nb", "Nb", "Nb", "Nb", "Nb", "Nb", "Nb", "K", "K", "K", "K", "K", "K", "K", "K", "K", "K", "K", "K", "K"], "cell": [[5.652, 0.0, 0.0], [0.0, 5.652, 0.0], [0.0, 0.0, 47.811553]], "positions": [[1.413128, 1.412988, 47.809547], [1.413291, 1.412703, 7.938977], [1.414211, 1.411815, 15.880378], [4.240453, 1.414443, 7.940719], [4.241201, 1.413437, 15.881933], [1.412777, 4.238568, 47.811075], [1.411547, 4.237557, 7.940521], [1.412723, 4.236977, 15.881153], [4.238709, 4.239297, 7.942263], [4.239694, 4.238288, 15.882522], [-0.000339, 0.001306, 1.983512], [0.000797, 0.001142, 9.925775], [0.002346, -0.000928, 17.868546], [2.824184, 2.825719, 1.983516], [2.824466, 2.825104, 9.925775], [2.825971, 2.82354, 17.868532], [1.41153, 1.413016, 3.971413], [1.413291, 1.412703, 11.912573], [1.414797, 1.409753, 19.852762], [4.23821, 1.413737, 3.969973], [4.240453, 1.414443, 11.910831], [4.240831, 1.411502, 19.851836], [1.410886, 4.238342, 3.970277], [1.411547, 4.237557, 11.911029], [1.412502, 4.235226, 19.852323], [4.237391, 4.239184, 3.968958], [4.238709, 4.239297, 11.909287], [4.239195, 4.237278, 19.85131], [5.649806, 5.650686, 5.954756], [5.651203, 5.650858, 13.896085], [2.826388, 2.826681, 5.954783], [2.827534, 2.826896, 13.896085], [2.827396, 2.824206, 21.841948], [0.000363, 0.000108, -0.000432], [0.0, 0.0, 7.94062], [0.000878, -0.00088, 15.882523], [2.826, 2.826, 7.94062], [2.82688, 2.825127, 15.882517], [-0.001458, 2.8e-05, 3.969742], [0.0, 0.0, 11.91093], [0.000929, -0.002398, 19.855413], [2.824573, 2.826031, 3.969757], [2.826, 2.826, 11.91093], [2.826819, 2.823554, 19.855367], [2.825293, 0.000346, 1.981681], [2.8258, 5.9e-05, 9.925775], [2.82709, -0.001964, 17.868494], [5.65147, 2.826059, 1.992251], [5.651924, 2.825878, 9.925775], [5.652964, 2.824257, 17.867155], [2.824993, 5.652023, 5.954607], [2.8262, 5.651941, 13.896085], [-0.000728, 2.825983, 5.956642], [7.6e-05, 2.826122, 13.896085], [0.000526, 2.824238, 21.826954], [1.413652, 1.413705, 23.831736], [1.413109, 1.412932, 31.826811], [1.413415, 1.414743, 39.818598], [4.24034, 1.413644, 23.831953], [4.239109, 1.413068, 31.827251], [4.239535, 1.414452, 39.817611], [4.239419, 1.413229, -0.00153], [1.413438, 4.23879, 23.831954], [1.412891, 4.238932, 31.826811], [1.413728, 4.240683, 39.818996], [4.24014, 4.23915, 23.832369], [4.238891, 4.239068, 31.827251], [4.23966, 4.240466, 39.817979], [4.239513, 4.23861, -0.000811], [5.654378, 5.654922, 25.830084], [5.651492, 5.651653, 33.825096], [5.654107, 5.65409, 41.816266], [2.826772, 2.828815, 25.830004], [2.826508, 2.825653, 33.825096], [2.827345, 2.827874, 41.816218], [1.413735, 1.41611, 27.827723], [1.413109, 1.412932, 35.823381], [1.414546, 1.414652, 43.814282], [4.24061, 1.416226, 27.828397], [4.239109, 1.413068, 35.822941], [4.241039, 1.413857, 43.815137], [1.413907, 4.241579, 27.827629], [1.412891, 4.238932, 35.823381], [1.41525, 4.240052, 43.814215], [4.24027, 4.241525, 27.82833], [4.238891, 4.239068, 35.822941], [4.242016, 4.239195, 43.814926], [-0.000313, -0.002364, 21.842035], [-1.7e-05, 0.001344, 29.827864], [0.000508, 0.000347, 37.821227], [0.001106, -0.000382, 45.811599], [2.82685, 2.827406, 29.827812], [2.825492, 2.826347, 37.821227], [2.828065, 2.826262, 45.811592], [0.000883, 0.000305, 23.830591], [0.0, 0.0, 31.827031], [0.000657, 0.001524, 39.819076], [2.827018, 2.826332, 23.830531], [2.826, 2.826, 31.827031], [2.826568, 2.827516, 39.81906], [2.826128, 2.825954, -0.000439], [0.001102, 0.002704, 27.829246], [0.0, 0.0, 35.823161], [0.002173, 0.000993, 43.814477], [2.827069, 2.828718, 27.82918], [2.826, 2.826, 35.823161], [2.828173, 2.827012, 43.814447], [2.827799, 5.654276, 25.833151], [2.825328, 5.651693, 33.825096], [2.828084, 5.653587, 41.815287], [0.000627, 2.828195, 25.826022], [0.000672, 2.825693, 33.825096], [0.000908, 2.827494, 41.815429], [2.826335, -0.001609, 21.841453], [2.826154, 0.001385, 29.829563], [2.826672, 0.000307, 37.821227], [2.826961, 0.000244, 45.809255], [5.652824, 2.827398, 29.829518], [5.651328, 2.826307, 37.821227], [5.654051, 2.826165, 45.816618]]}}, "run_times": ["r²SCAN relaxation of a strained layer in the DFT code, 4 runs (20 atoms): 16 to 94 s each on 16 vCPUs (AMD EPYC, Intel Xeon).", "r²SCAN bands and permittivity of a strained layer in the DFT code, 2 runs (20 atoms): 78 to 139 s each on 16 vCPUs (Intel Xeon).", "r²SCAN, HSE06, dielectric-dependent hybrid and spin–orbit levels of a strained layer in the DFT code, 2 runs (20 atoms): 92 to 215 s each on 16 vCPUs (AMD EPYC, Intel Xeon).", "r²SCAN relaxation of the superlattice (120 atoms): 205 s on 16 vCPUs (Intel Xeon)."]}